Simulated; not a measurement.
{"formula": "K2NpHfS4", "space_group": "P2/m", "property": "relaxed structure and formation energy", "method": {"name": "r²SCAN", "program": "dft", "known_error": "On compounds of Pa to Cm in our tests, with or without rVV10, it missed over 50 measured formation enthalpies by 0.07 to 0.08 eV per atom and 147 volumes by 2.2% on average."}, "notes": ["A learned potential took the relaxation's first steps, and DFT finished it. No distortion of lower symmetry was looked for, except any that an order of spins or orbitals brings, so the crystal may be unstable against one.", "The values with spin–orbit coupling rest on a further run, with no atom moved and the spins started along c. All the others leave it out. With Pa to Cm we haven't tested the coupling's effect on the formation energy against measurement, and it can differ much between functionals and between programs.", "The hull is built from a list of measured and predicted phases of these elements, in the same method. Most of those were relaxed by a learned potential and then loosely by DFT, which in a few left the potential's cell as it was.", "In our tests the cohesive energies of 22 transition metals missed by 0.4 eV per atom on average, and a compound carries its elements' errors in proportion.", "In our tests the cohesive energies of Th to Cm missed by up to 1 eV per atom.", "The states at the Fermi level are averaged over about 0.1 eV.", "A label such as K1 counts that element's sites, in the structure's order.", "The formation energy is relative to bcc K, α-Np, hcp Hf and orthorhombic S₈.", "Our list of phases has no other structure of this formula, so none was compared.", "A partly filled 5f shell has several states in r²SCAN, and a calculation can end in one that is up to 0.1 eV per atom above the lowest, with another gap and another ranking of the magnetic orders. In our tests, r²SCAN's volumes for metals with moments on uranium, plutonium or americium ran from 6% too small to 15% too large.", "The moments on neptunium are the spins alone, without the orbital moment, which opposes the spin and is usually as large or larger. The real moments on neptunium, and their order, may be quite different, and in many such metals they vanish.", "Neptunium has no stable isotope, so this crystal is radioactive.", "DFT can miss strong correlation in the 5f bands of neptunium, so the real states at the Fermi level may be quite different.", "r²SCAN can give a metal moments that are too large, or that the real one lacks, and can choose the wrong order."], "values": {"formation_energy_eV_per_atom": -1.799, "energy_above_hull_meV_per_atom": 51, "cohesive_energy_eV_per_atom": 4.83, "band_gap_eV": 0.0, "states_at_fermi_level_per_eV_per_atom": 0.34, "unenhanced_sommerfeld_coefficient_mJ_per_K2_per_mol_of_atoms": 0.8, "density_g_per_cm3": 5.25, "volume_Å3_per_atom": 24.6, "magnetic_order": "antiferromagnetic", "kind_of_order_is_decided_in_this_method": true, "net_moment_μB_per_formula_unit": 0.0, "formation_energy_with_spin_orbit_eV_per_atom": -1.758, "band_gap_with_spin_orbit_eV": 0.0, "states_at_fermi_level_with_spin_orbit_per_eV_per_atom": 0.38, "dimensions_of_bonding": 3, "is_polar": false, "nearest_neighbours_Å": {"Hf–S": 2.6, "Np–S": 2.8, "K–S": 3.08}, "neighbours": {"K1": "6 S (4 at 3.23 and 2 at 3.24 Å) [KS₆ octahedron, angles 75 to 105°]", "K2": "6 S at 3.08 Å [KS₆ octahedron, angles 74 to 106°]", "Np": "6 S (2 at 2.80 and 4 at 2.81 Å) [NpS₆ octahedron, angles 83 to 97°]", "Hf": "6 S (2 at 2.60 and 4 at 2.64 Å) [HfS₆ octahedron, angles 84 to 96°]", "S1": "1 Hf at 2.60 Å, 2 Np at 2.81 Å and 3 K (2 at 3.08 and 1 at 3.24 Å)", "S2": "2 Hf at 2.64 Å, 1 Np at 2.80 Å and 3 K (1 at 3.08 and 2 at 3.23 Å)"}, "shortest_distances_of_other_pairs_Å": {"K–K": 3.91, "Np–Np": 3.91, "Hf–Hf": 3.91, "Np–Hf": 3.94}, "lowest_mixture_of_other_formulas": [{"formula": "KNpS2", "space_group": "R-3m", "share_of_atoms": 0.5, "formation_energy_eV_per_atom": -1.984, "structure_is_from": "Alexandria"}, {"formula": "K2HfS3", "space_group": "P6_3/mcm", "share_of_atoms": 0.375, "formation_energy_eV_per_atom": -1.723, "structure_is_by_analogy": true}, {"formula": "HfS", "space_group": "P-6m2", "share_of_atoms": 0.125, "formation_energy_eV_per_atom": -1.689, "structure_is_from": "the Materials Project"}], "energy_above_that_mixture_meV_per_atom": 51}, "structure": {"cell": {"a": 6.843, "b": 3.914, "c": 7.675, "beta": 106.75}, "sites": [["K", "1a", 0, 0, 0], ["K", "1e", 0.5, 0.5, 0], ["Np", "1f", 0, 0.5, 0.5], ["Hf", "1g", 0.5, 0, 0.5], ["S", "2m", 0.2589, 0, 0.707], ["S", "2n", 0.2859, 0.5, 0.3028]], "relaxed_in": "r²SCAN", "before_relaxation": {"source": "a calculated one from the Alexandria database", "space_group": "P2/m", "cell": {"a": 6.779, "b": 3.886, "c": 7.736, "beta": 106.66}, "sites": [["K", "1a", 0, 0, 0], ["K", "1e", 0.5, 0.5, 0], ["Np", "1f", 0, 0.5, 0.5], ["Hf", "1g", 0.5, 0, 0.5], ["S", "2m", 0.2527, 0, 0.7028], ["S", "2n", 0.284, 0.5, 0.3033]]}}, "notes_on_the_results": {"notes": ["Through its 6 S, Np shares edges with 2 Np and 4 Hf. Through its 6 S, Hf shares edges with 4 Np and 2 Hf. That count leaves out K."]}, "run_times": {"relaxation_and_ground_state": ["The learned potential PET-OMat, first guess at the structure, which DFT may not use (8 atoms): 12 s on 4 vCPUs (AMD EPYC).", "r²SCAN single point (8 atoms, 50 k-points, spin-polarised): 45 s on 4 vCPUs (Intel Xeon).", "r²SCAN single point, 13 runs (spin-polarised): from 24 s (16 atoms, 120 k-points, light settings) to 84 s (16 atoms, 245 k-points) on 16 vCPUs (Intel Xeon), summing to 9.7 min.", "r²SCAN relaxation, 2 runs (spin-polarised): 2.0 min (16 atoms, 100 k-points, 4 steps) and 2.2 min (8 atoms, 200 k-points, 6 steps) on 16 vCPUs (Intel Xeon).", "r²SCAN single point with band energies (16 atoms, 245 k-points, bands at 172 k-points, spin-polarised): 2.3 min on 16 vCPUs (Intel Xeon).", "r²SCAN single point with density of states (16 atoms, 60 k-points, 480-point k-mesh for the density of states, spin-polarised): 65 s on 16 vCPUs (Intel Xeon).", "r²SCAN+SOC single point with density of states (16 atoms, 60 k-points, 480-point k-mesh for the density of states): 21 min on 16 vCPUs (Intel Xeon).", "Together these used 10 vCPU-hours."]}}